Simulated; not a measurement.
{"formula": "SrGa2O4", "space_group": "P2_1", "property": "point defect", "of": {"defect": "Sr on Ga's site", "site": ["Ga", "2a", 0.2694, 0.3449, 0.2024]}, "method": {"name": "r²SCAN supercell at one k-point, searched from several starting structures in PBEsol, corrected for its size, and set against HSE06's band edges", "program": "VASP 6.6.1, with our DFT code for the band edges and the permittivity, and pydefect 0.10.1 for the correction", "known_error": "This sort of defect wasn't checked systematically, but donors' levels deeper than 0.1 eV were 0.4 eV from measured ones on average, and anion vacancies' 0.6 eV, and localised holes were up to 0.8 eV too deep; formation energies were 0.5 eV off for Schottky and Frenkel pairs, nearly all in halides, and a like calculation of neutral oxygen vacancies was 0.8 eV off."}, "notes": ["O₂ is taken as no richer than at 1000 K and 1 bar, and all else is at 0 K.", "The remaining notes are on the crystal's structure and ground state.", "The gap in r²SCAN is typically 20 to 30% too narrow, by our tests."], "caution": "Some of these results are doubtful; see the notes after them.", "structure": {"cell": {"a": 5.316, "b": 8.984, "c": 8.496, "beta": 93.77}, "sites": [["Sr", "2a", 0.1964, 0, 0.0361], ["Sr", "2a", 0.2459, 0.008, 0.49], ["Ga", "2a", 0.1927, 0.6756, 0.3242], ["Ga", "2a", 0.2239, 0.6726, 0.7159], ["Ga", "2a", 0.2694, 0.3449, 0.2024], ["Ga", "2a", 0.2942, 0.333, 0.8094], ["O", "2a", 0.0627, 0.7931, 0.852], ["O", "2a", 0.0894, 0.4841, 0.7298], ["O", "2a", 0.0961, 0.7361, 0.5201], ["O", "2a", 0.1165, 0.1568, 0.7898], ["O", "2a", 0.3419, 0.4925, 0.3469], ["O", "2a", 0.3694, 0.4075, 0.0103], ["O", "2a", 0.3944, 0.8293, 0.2699], ["O", "2a", 0.4293, 0.1685, 0.2643]], "relaxed_in": "r²SCAN", "starting_structure": "a guess, made by putting other elements into another crystal's structure, and relaxing or resizing it with learned potentials"}, "values": {"host_band_gap_eV": 4.81, "stable_charges": [0, -1], "further_charges_may_be_stable": true, "transition_levels": [{"charges": "0/-1", "above_valence_band_eV": 2.08, "below_conduction_band_eV": 2.73, "kind": "hole localised at the defect"}], "formation_energy_with_fermi_level_at_valence_band_top_eV": {"0": 3.11, "-1": 5.18}, "formation_energy_with_fermi_level_in_mid_gap_eV": 2.78, "growth_for_these_energies": {"favours_the_defect": "most", "chemical_potentials_from_elements_at_0_K_eV": {"Sr": -5.32, "Ga": -3.72}, "in_equilibrium_with": ["O₂ gas at 1000 K and 1 bar", "solid Sr₃Ga₄O₉ from the Materials Project"]}, "opposite_growth": {"chemical_potentials_from_elements_at_0_K_eV": {"Sr": -3.32, "Ga": -0.15}, "in_equilibrium_with": ["solid GaO from our own calculations", "solid SrGa₁₂O₁₉ from the Materials Project"], "adds_to_formation_energy_eV": 1.56}, "unpaired_electrons": {"0": 1, "-1": 0}, "capture_of_a_carrier": {"charge_before": 0, "captures": "electron", "zero_phonon_line_eV": 2.73, "relaxation_energy_eV": 1.25, "mean_phonon_energy_meV": 48, "huang_rhys_factor": 25.8, "classical_barrier_to_nonradiative_capture_eV": 0.44, "emission_peak_if_radiative_eV": 1.48, "emission_width_at_300_K_eV": 0.68}}, "ground_state": {"method": "r²SCAN", "program": "our DFT code", "energy_above_hull_meV_per_atom": 7, "magnetic_order": "none"}, "notes_on_the_results": {"notes": ["Charges from +1 to −1 were calculated, in a supercell of 56 atoms whose images lie 9.7 Å apart. There, at one mean-value k-point, away from Γ, VASP relaxed 13 defect structures with PBEsol, and then, with r²SCAN, the best at each charge that the defect held. A relaxation stops, often at its first step in the second functional, once it is predicted to gain under 4 meV more in the first or 8 meV in the second, and that gain is counted. One that runs out of steps may have up to 50 meV left. The size correction (after Kumagai and Oba) uses a static permittivity of 7.8 to 11.1 by axis. Of three sites it is on the one that is lowest at a charge of −1, by 0.17 and 0.26 eV in PBEsol. Its other charges were started only there, and on another site its levels may differ. Of the four sites that Ga has, only three were calculated.", "Aligned by the mean electrostatic potential, HSE06's valence-band top lies 0.77 eV below r²SCAN's, and its conduction-band bottom 0.34 eV above r²SCAN's, whose gap is 3.70 eV with the supercell's settings. Unless it is said below, a deep level stays put while those edges move, so its depth changes by that edge's shift.", "At the level (0/−1) the hole is localised on a single O (one with 1 Ga and 3 Sr neighbours). Its energy is taken from the orbital that it empties, in the distorted cell with that orbital filled, since r²SCAN would spread it out, and moves with the valence-band top from r²SCAN to HSE06. It isn't known whether the defect can turn positive, since no starting structure put a second hole into the first one's distortion.", "At a charge of −1, it has 4 O at 2.32 to 2.39 Å, where Ga had 4 O at 1.83 to 1.86 Å, and lies 0.4 Å off the site, and one O atom has moved 0.9 Å away from the defect's site. At a charge of 0 the defect has the localised hole. 76% of its orbital is on one O, with 16% on another O nearby. The first O's bond to Ga, of 1.81 Å, lengthens by 0.07 Å, and its 3 bonds to Sr, of 2.33 to 3.18 Å, lengthen by between 0.14 and 0.17 Å.", "At a charge of 0 the defect can capture an electron from the conduction-band bottom, which frees 2.73 eV. The atoms then move, by 3.6 amu^½ Å in mass-weighted distance, and give 1.25 eV to phonons, so the emission peaks at 1.48 eV. Of that relaxation, 0.45 eV is the correction for the cell's size, mostly for the ions' polarisation beyond it. The motion and its forces are only those within the cell. By the forces that set off that motion, the phonons' mean energy is 48 meV, and so the Huang–Rhys factor is 26. That makes the band 0.58 eV wide at half its height in the cold, and 0.68 eV at 300 K. The two states' parabolas cross 0.44 eV up, which is the classical barrier to capture without light. Any error in HSE06's gap passes into these energies. Stiff modes rule the phonons' mean energy, so the Huang–Rhys factor is a lower bound. In our tests in GaN, this method's emission peaks were 0.15 to 0.9 eV too low.", "At a charge of +1, r²SCAN's own state would be stable. It is left out, since this method can't put a further hole's energy on the same footing as the trapped first one's, so the defect may well turn positive.", "These further numbers aren't settled. A state at a charge of +1 isn't counted, since this method can't put a further, loosely held hole on the same footing as the trapped first one. If it is counted, then by r²SCAN's own states, at +1, 0 and −1, without the trapped one, (+1/0) lies 1.13 eV above the valence-band top.", "By this method a hole also traps itself in the perfect crystal, by 1.02 eV, so no more than the rest of its depth binds it to the defect.", "Only the nearest neighbours are listed, so longer bonds may be left out. HSE06 often makes so wide a gap too narrow, by a few tenths of an eV or, in the widest, by over 2 eV, so levels may lie further from one edge or both than is given, and one just inside the true gap may be missed. The edges' error also passes into the formation energies of charged states, and of those with a shallow or localised carrier.", "The remaining notes are on the crystal's structure and ground state.", "The crystal lies 7 meV per atom above another structure of this formula, one from the Materials Project in space group P2_1/c."]}, "run_times": {"this_property": ["Our DFT code, r²SCAN single point (28 atoms, 24 k-points): 35 s on 4 vCPUs (Intel Xeon).", "Our DFT code, HSE06 single point (28 atoms, 16 k-points): 3.2 min on 16 vCPUs (Intel Xeon).", "Our DFT code, r²SCAN single point with band energies (28 atoms, 54 k-points, bands at 4 k-points): 11 s on 16 vCPUs (AMD EPYC).", "Our DFT code, r²SCAN DFPT Γ-point phonons, permittivity and Born charges with their ground state (28 atoms, 24 k-points, further k-points of its own for the field's response): 6.7 min on 16 vCPUs (Intel Xeon).", "pydefect, finite-size charge corrections, 21 runs: 1 to 4 s each on 4 vCPUs, summing to 52 s.", "Its runs, timed or not, include those on the perfect crystal, and any on an element, but not those behind its hull of competing phases."]}}